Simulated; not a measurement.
{"series": "on GaN(10-10), with one NH₂ on each top Ga and one H on each top N: first GaL₃ binds at N–H and loses L as HL; and in this step NH₃ replaces the grafted group's L with NH₂, releasing HL", "what_changes": "the ligand L", "about": "These values are gathered from the members' own records, and the series may have further members that aren't given here. A pair of members is compared in the methods that have both. The methods disagree on it if two put it in opposite orders, each by more than any stated margin, and it's otherwise too close to tell if one is within that margin. Signs are counted likewise. A percentage is null where the mean size is within the margin. Agreement between methods doesn't show that they're right.", "quantities": [{"quantity": "the barrier from the lowest earlier minimum on the surface to the saddle, in eV", "methods_and_checks": ["Plane-wave PAW DFT on slabs in VASP 6.6.1, with no zero-point terms. A learned potential proposed the structures, r²SCAN+rVV10 converged them, and any other method is a single point on those. This sort of step missed our check against measurements. Against 4 measured apparent activation energies, of silanes with silica's OH and of water with Al–CH₃, with zero-point terms added, r²SCAN+rVV10 was off by 0.27 eV on average (31% of their mean size), and too low in 2. On the same structures the error was 0.26 eV (30%) in HSE06-D3(BJ), 0.28 eV (33%) in rev-vdW-DF2, 0.48 eV (56%) in RPBE. Of 5 differences over 0.3 eV between those cases, r²SCAN+rVV10 had the right sign in 3, and was off by 0.45 eV (55%) on average. One reference was measured in supercritical CO₂, and one is our slope through two measured rates. No barrier of a metal precursor, or on a nitride, was checked. As a rough test of energies, one molecule's ligand exchanges in r²SCAN+rVV10 released this share of a whole cycle's measured heat, which includes the film's condensation: 72% for Al₂O₃. These checks, and any counts of repeated searches, are from calculations in our DFT code, another code. On our DFT code's structures for 81 cases, VASP's barriers and energies differed from that code's by a mean 0.016 eV in r²SCAN+rVV10 (1.4% of their mean size), by 0.009 eV or less in HSE06-D3(BJ) and RPBE (under 1%), and by 0.031 eV in rev-vdW-DF2 (3%). In the 38 quickest of 64 cases that were repeated whole, r²SCAN+rVV10's values differed by a median 0.013 eV (1%). But three of those searches ended with another path or site, and had values up to fourfold, or 1.5 eV, apart. RPBE has no dispersion term, so can put a state that dispersion binds, as it does a large adsorbed molecule, far too high. The methods' agreement is therefore also counted without it."], "members": [{"member": "Cl", "note": "Its own record lists a doubt.", "r²SCAN+rVV10": 0.72, "HSE06-D3(BJ)": 0.81, "rev-vdW-DF2": 0.71, "RPBE": 0.8}, {"member": "NMe₂", "note": "Its own record lists a doubt. Its largest rise ends at a product far above its lowest.", "r²SCAN+rVV10": 0.8, "HSE06-D3(BJ)": 0.82, "rev-vdW-DF2": 0.76, "RPBE": 0.63}], "agreement": {"margin": 0.03, "all methods but RPBE": {"on_each_member's_sign": {"agree": 2, "disagree": 0}, "on_each_pair's_order": {"agree": 0, "disagree": 0, "too_close_to_tell": 1}}, "all methods": {"on_each_member's_sign": {"agree": 2, "disagree": 0}, "on_each_pair's_order": {"agree": 0, "disagree": 1}}, "HSE06-D3(BJ) against r²SCAN+rVV10": {"on_each_member's_sign": {"agree": 2, "disagree": 0}, "on_each_pair's_order": {"agree": 0, "disagree": 0, "too_close_to_tell": 1}, "mean_difference": 0.055, "mean_absolute_difference_as_percent_of_the_mean_size": 7.2, "mean_absolute_difference_in_changes_between_members_as_percent_of_their_mean_size": 87.5}, "rev-vdW-DF2 against r²SCAN+rVV10": {"on_each_member's_sign": {"agree": 2, "disagree": 0}, "on_each_pair's_order": {"agree": 1, "disagree": 0}, "mean_difference": -0.025, "mean_absolute_difference_as_percent_of_the_mean_size": 3.3, "mean_absolute_difference_in_changes_between_members_as_percent_of_their_mean_size": 37.5}, "RPBE against r²SCAN+rVV10": {"on_each_member's_sign": {"agree": 2, "disagree": 0}, "on_each_pair's_order": {"agree": 0, "disagree": 1}, "mean_difference": -0.045, "mean_absolute_difference_as_percent_of_the_mean_size": 16.4, "mean_absolute_difference_in_changes_between_members_as_percent_of_their_mean_size": 312.5}}}, {"quantity": "the largest rise on the whole way from the reactants to the products, any desorption included, in eV", "methods_and_checks": ["Plane-wave PAW DFT on slabs in VASP 6.6.1, with no zero-point terms. A learned potential proposed the structures, r²SCAN+rVV10 converged them, and any other method is a single point on those. This sort of step missed our check against measurements. Against 4 measured apparent activation energies, of silanes with silica's OH and of water with Al–CH₃, with zero-point terms added, r²SCAN+rVV10 was off by 0.27 eV on average (31% of their mean size), and too low in 2. On the same structures the error was 0.26 eV (30%) in HSE06-D3(BJ), 0.28 eV (33%) in rev-vdW-DF2, 0.48 eV (56%) in RPBE. Of 5 differences over 0.3 eV between those cases, r²SCAN+rVV10 had the right sign in 3, and was off by 0.45 eV (55%) on average. One reference was measured in supercritical CO₂, and one is our slope through two measured rates. No barrier of a metal precursor, or on a nitride, was checked. As a rough test of energies, one molecule's ligand exchanges in r²SCAN+rVV10 released this share of a whole cycle's measured heat, which includes the film's condensation: 72% for Al₂O₃. These checks, and any counts of repeated searches, are from calculations in our DFT code, another code. On our DFT code's structures for 81 cases, VASP's barriers and energies differed from that code's by a mean 0.016 eV in r²SCAN+rVV10 (1.4% of their mean size), by 0.009 eV or less in HSE06-D3(BJ) and RPBE (under 1%), and by 0.031 eV in rev-vdW-DF2 (3%). In the 38 quickest of 64 cases that were repeated whole, r²SCAN+rVV10's values differed by a median 0.013 eV (1%). But three of those searches ended with another path or site, and had values up to fourfold, or 1.5 eV, apart. RPBE has no dispersion term, so can put a state that dispersion binds, as it does a large adsorbed molecule, far too high. The methods' agreement is therefore also counted without it."], "members": [{"member": "Cl", "note": "Its own record lists a doubt.", "r²SCAN+rVV10": 1.6, "HSE06-D3(BJ)": 1.62, "rev-vdW-DF2": 1.49, "RPBE": 1.08}, {"member": "NMe₂", "note": "Its own record lists a doubt. Its largest rise ends at a product far above its lowest.", "r²SCAN+rVV10": 1.51, "HSE06-D3(BJ)": 1.47, "rev-vdW-DF2": 1.35, "RPBE": 0.63}], "agreement": {"margin": 0.03, "all methods but RPBE": {"on_each_member's_sign": {"agree": 2, "disagree": 0}, "on_each_pair's_order": {"agree": 1, "disagree": 0}}, "all methods": {"on_each_member's_sign": {"agree": 2, "disagree": 0}, "on_each_pair's_order": {"agree": 1, "disagree": 0}}, "HSE06-D3(BJ) against r²SCAN+rVV10": {"on_each_member's_sign": {"agree": 2, "disagree": 0}, "on_each_pair's_order": {"agree": 1, "disagree": 0}, "mean_difference": -0.01, "mean_absolute_difference_as_percent_of_the_mean_size": 1.9, "mean_absolute_difference_in_changes_between_members_as_percent_of_their_mean_size": 66.7}, "rev-vdW-DF2 against r²SCAN+rVV10": {"on_each_member's_sign": {"agree": 2, "disagree": 0}, "on_each_pair's_order": {"agree": 1, "disagree": 0}, "mean_difference": -0.135, "mean_absolute_difference_as_percent_of_the_mean_size": 8.7, "mean_absolute_difference_in_changes_between_members_as_percent_of_their_mean_size": 55.6}, "RPBE against r²SCAN+rVV10": {"on_each_member's_sign": {"agree": 2, "disagree": 0}, "on_each_pair's_order": {"agree": 1, "disagree": 0}, "mean_difference": -0.7, "mean_absolute_difference_as_percent_of_the_mean_size": 45.0, "mean_absolute_difference_in_changes_between_members_as_percent_of_their_mean_size": 400.0}}}, {"quantity": "the saddle's energy from the gas, in eV", "methods_and_checks": ["Plane-wave PAW DFT on slabs in VASP 6.6.1, with no zero-point terms. A learned potential proposed the structures, r²SCAN+rVV10 converged them, and any other method is a single point on those. This sort of step missed our check against measurements. Against 4 measured apparent activation energies, of silanes with silica's OH and of water with Al–CH₃, with zero-point terms added, r²SCAN+rVV10 was off by 0.27 eV on average (31% of their mean size), and too low in 2. On the same structures the error was 0.26 eV (30%) in HSE06-D3(BJ), 0.28 eV (33%) in rev-vdW-DF2, 0.48 eV (56%) in RPBE. Of 5 differences over 0.3 eV between those cases, r²SCAN+rVV10 had the right sign in 3, and was off by 0.45 eV (55%) on average. One reference was measured in supercritical CO₂, and one is our slope through two measured rates. No barrier of a metal precursor, or on a nitride, was checked. As a rough test of energies, one molecule's ligand exchanges in r²SCAN+rVV10 released this share of a whole cycle's measured heat, which includes the film's condensation: 72% for Al₂O₃. These checks, and any counts of repeated searches, are from calculations in our DFT code, another code. On our DFT code's structures for 81 cases, VASP's barriers and energies differed from that code's by a mean 0.016 eV in r²SCAN+rVV10 (1.4% of their mean size), by 0.009 eV or less in HSE06-D3(BJ) and RPBE (under 1%), and by 0.031 eV in rev-vdW-DF2 (3%). In the 38 quickest of 64 cases that were repeated whole, r²SCAN+rVV10's values differed by a median 0.013 eV (1%). But three of those searches ended with another path or site, and had values up to fourfold, or 1.5 eV, apart. RPBE has no dispersion term, so can put a state that dispersion binds, as it does a large adsorbed molecule, far too high. The methods' agreement is therefore also counted without it."], "members": [{"member": "Cl", "note": "Its own record lists a doubt.", "r²SCAN+rVV10": 0.24, "HSE06-D3(BJ)": 0.34, "rev-vdW-DF2": 0.28, "RPBE": 0.74}, {"member": "NMe₂", "note": "Its own record lists a doubt. Its largest rise ends at a product far above its lowest.", "r²SCAN+rVV10": 0.11, "HSE06-D3(BJ)": 0.17, "rev-vdW-DF2": 0.13, "RPBE": 0.45}], "agreement": {"margin": 0.03, "all methods but RPBE": {"on_each_member's_sign": {"agree": 2, "disagree": 0}, "on_each_pair's_order": {"agree": 1, "disagree": 0}}, "all methods": {"on_each_member's_sign": {"agree": 2, "disagree": 0}, "on_each_pair's_order": {"agree": 1, "disagree": 0}}, "HSE06-D3(BJ) against r²SCAN+rVV10": {"on_each_member's_sign": {"agree": 2, "disagree": 0}, "on_each_pair's_order": {"agree": 1, "disagree": 0}, "mean_difference": 0.08, "mean_absolute_difference_as_percent_of_the_mean_size": 45.7, "mean_absolute_difference_in_changes_between_members_as_percent_of_their_mean_size": 30.8}, "rev-vdW-DF2 against r²SCAN+rVV10": {"on_each_member's_sign": {"agree": 2, "disagree": 0}, "on_each_pair's_order": {"agree": 1, "disagree": 0}, "mean_difference": 0.03, "mean_absolute_difference_as_percent_of_the_mean_size": 17.1, "mean_absolute_difference_in_changes_between_members_as_percent_of_their_mean_size": 15.4}, "RPBE against r²SCAN+rVV10": {"on_each_member's_sign": {"agree": 2, "disagree": 0}, "on_each_pair's_order": {"agree": 1, "disagree": 0}, "mean_difference": 0.42, "mean_absolute_difference_as_percent_of_the_mean_size": 240.0, "mean_absolute_difference_in_changes_between_members_as_percent_of_their_mean_size": 123.1}}}, {"quantity": "the adsorption energy, in eV", "methods_and_checks": ["Plane-wave PAW DFT on slabs in VASP 6.6.1, with no zero-point terms. A learned potential proposed the structures, r²SCAN+rVV10 converged them, and any other method is a single point on those. This sort of step missed our check against measurements. Against 4 measured apparent activation energies, of silanes with silica's OH and of water with Al–CH₃, with zero-point terms added, r²SCAN+rVV10 was off by 0.27 eV on average (31% of their mean size), and too low in 2. On the same structures the error was 0.26 eV (30%) in HSE06-D3(BJ), 0.28 eV (33%) in rev-vdW-DF2, 0.48 eV (56%) in RPBE. Of 5 differences over 0.3 eV between those cases, r²SCAN+rVV10 had the right sign in 3, and was off by 0.45 eV (55%) on average. One reference was measured in supercritical CO₂, and one is our slope through two measured rates. No barrier of a metal precursor, or on a nitride, was checked. As a rough test of energies, one molecule's ligand exchanges in r²SCAN+rVV10 released this share of a whole cycle's measured heat, which includes the film's condensation: 72% for Al₂O₃. These checks, and any counts of repeated searches, are from calculations in our DFT code, another code. On our DFT code's structures for 81 cases, VASP's barriers and energies differed from that code's by a mean 0.016 eV in r²SCAN+rVV10 (1.4% of their mean size), by 0.009 eV or less in HSE06-D3(BJ) and RPBE (under 1%), and by 0.031 eV in rev-vdW-DF2 (3%). In the 38 quickest of 64 cases that were repeated whole, r²SCAN+rVV10's values differed by a median 0.013 eV (1%). But three of those searches ended with another path or site, and had values up to fourfold, or 1.5 eV, apart. RPBE has no dispersion term, so can put a state that dispersion binds, as it does a large adsorbed molecule, far too high. The methods' agreement is therefore also counted without it."], "members": [{"member": "Cl", "note": "Its own record lists a doubt.", "r²SCAN+rVV10": -0.48, "HSE06-D3(BJ)": -0.48, "rev-vdW-DF2": -0.43, "RPBE": -0.06}, {"member": "NMe₂", "note": "Its own record lists a doubt. Its largest rise ends at a product far above its lowest.", "r²SCAN+rVV10": -0.69, "HSE06-D3(BJ)": -0.65, "rev-vdW-DF2": -0.63, "RPBE": -0.18}], "agreement": {"margin": 0.03, "all methods but RPBE": {"on_each_member's_sign": {"agree": 2, "disagree": 0}, "on_each_pair's_order": {"agree": 1, "disagree": 0}}, "all methods": {"on_each_member's_sign": {"agree": 2, "disagree": 0}, "on_each_pair's_order": {"agree": 1, "disagree": 0}}, "HSE06-D3(BJ) against r²SCAN+rVV10": {"on_each_member's_sign": {"agree": 2, "disagree": 0}, "on_each_pair's_order": {"agree": 1, "disagree": 0}, "mean_difference": 0.02, "mean_absolute_difference_as_percent_of_the_mean_size": 3.4, "mean_absolute_difference_in_changes_between_members_as_percent_of_their_mean_size": 19.0}, "rev-vdW-DF2 against r²SCAN+rVV10": {"on_each_member's_sign": {"agree": 2, "disagree": 0}, "on_each_pair's_order": {"agree": 1, "disagree": 0}, "mean_difference": 0.055, "mean_absolute_difference_as_percent_of_the_mean_size": 9.4, "mean_absolute_difference_in_changes_between_members_as_percent_of_their_mean_size": 4.8}, "RPBE against r²SCAN+rVV10": {"on_each_member's_sign": {"agree": 2, "disagree": 0}, "on_each_pair's_order": {"agree": 1, "disagree": 0}, "mean_difference": 0.465, "mean_absolute_difference_as_percent_of_the_mean_size": 79.5, "mean_absolute_difference_in_changes_between_members_as_percent_of_their_mean_size": 42.9}}}, {"quantity": "the reaction energy, in eV", "methods_and_checks": ["Plane-wave PAW DFT on slabs in VASP 6.6.1, with no zero-point terms. A learned potential proposed the structures, r²SCAN+rVV10 converged them, and any other method is a single point on those. This sort of step missed our check against measurements. Against 4 measured apparent activation energies, of silanes with silica's OH and of water with Al–CH₃, with zero-point terms added, r²SCAN+rVV10 was off by 0.27 eV on average (31% of their mean size), and too low in 2. On the same structures the error was 0.26 eV (30%) in HSE06-D3(BJ), 0.28 eV (33%) in rev-vdW-DF2, 0.48 eV (56%) in RPBE. Of 5 differences over 0.3 eV between those cases, r²SCAN+rVV10 had the right sign in 3, and was off by 0.45 eV (55%) on average. One reference was measured in supercritical CO₂, and one is our slope through two measured rates. No barrier of a metal precursor, or on a nitride, was checked. As a rough test of energies, one molecule's ligand exchanges in r²SCAN+rVV10 released this share of a whole cycle's measured heat, which includes the film's condensation: 72% for Al₂O₃. These checks, and any counts of repeated searches, are from calculations in our DFT code, another code. On our DFT code's structures for 81 cases, VASP's barriers and energies differed from that code's by a mean 0.016 eV in r²SCAN+rVV10 (1.4% of their mean size), by 0.009 eV or less in HSE06-D3(BJ) and RPBE (under 1%), and by 0.031 eV in rev-vdW-DF2 (3%). In the 38 quickest of 64 cases that were repeated whole, r²SCAN+rVV10's values differed by a median 0.013 eV (1%). But three of those searches ended with another path or site, and had values up to fourfold, or 1.5 eV, apart. RPBE has no dispersion term, so can put a state that dispersion binds, as it does a large adsorbed molecule, far too high. The methods' agreement is therefore also counted without it."], "members": [{"member": "Cl", "note": "Its own record lists a doubt.", "r²SCAN+rVV10": 0.99, "HSE06-D3(BJ)": 1.02, "rev-vdW-DF2": 0.95, "RPBE": 0.97}, {"member": "NMe₂", "note": "Its own record lists a doubt. Its largest rise ends at a product far above its lowest.", "r²SCAN+rVV10": -0.03, "HSE06-D3(BJ)": -0.04, "rev-vdW-DF2": -0.05, "RPBE": -0.48}], "agreement": {"margin": 0.03, "all methods but RPBE": {"on_each_member's_sign": {"agree": 1, "disagree": 0, "too_close_to_tell": 1}, "on_each_pair's_order": {"agree": 1, "disagree": 0}}, "all methods": {"on_each_member's_sign": {"agree": 1, "disagree": 0, "too_close_to_tell": 1}, "on_each_pair's_order": {"agree": 1, "disagree": 0}}, "HSE06-D3(BJ) against r²SCAN+rVV10": {"on_each_member's_sign": {"agree": 1, "disagree": 0, "too_close_to_tell": 1}, "on_each_pair's_order": {"agree": 1, "disagree": 0}, "mean_difference": 0.01, "mean_absolute_difference_as_percent_of_the_mean_size": 3.9, "mean_absolute_difference_in_changes_between_members_as_percent_of_their_mean_size": 3.9}, "rev-vdW-DF2 against r²SCAN+rVV10": {"on_each_member's_sign": {"agree": 1, "disagree": 0, "too_close_to_tell": 1}, "on_each_pair's_order": {"agree": 1, "disagree": 0}, "mean_difference": -0.03, "mean_absolute_difference_as_percent_of_the_mean_size": 5.9, "mean_absolute_difference_in_changes_between_members_as_percent_of_their_mean_size": 2.0}, "RPBE against r²SCAN+rVV10": {"on_each_member's_sign": {"agree": 1, "disagree": 0, "too_close_to_tell": 1}, "on_each_pair's_order": {"agree": 1, "disagree": 0}, "mean_difference": -0.235, "mean_absolute_difference_as_percent_of_the_mean_size": 46.1, "mean_absolute_difference_in_changes_between_members_as_percent_of_their_mean_size": 42.2}}}]}